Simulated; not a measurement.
{"formula": "MgMn3O(PO4)3", "space_group": "P2_1/m", "property": "effective masses", "method": {"name": "r²SCAN+U without spin–orbit coupling or phonons, as the bare bands' conductivity masses, averaged over each edge's carriers at 300 K", "program": "The DFT code and BoltzTraP2 26.3.1"}, "notes": ["A carrier's mass is the harmonic mean over directions.", "The distance to the next band is the least at one k-point, among the states within 0.1 eV of the edge.", "The moments are held in their order, which a real crystal may have lost at 300 K. Another order, even of nearly the same energy, can halve or double a heavy mass.", "Values are capped at 50 mₑ. A heavier mass is only rough, and the interpolation's noise can make it far too light.", "These masses can depend strongly on the U, and with the same U two codes differed by a quarter in one of our tests. Real carriers in such a crystal may hop as small polarons, which are left out.", "The remaining notes are on the crystal's structure and ground state.", "In our tests on oxides, the gap in r²SCAN with a U missed measured ones by 0.5 eV on average, and was about as often too wide as too narrow.", "r²SCAN+U can choose the wrong magnetic order, or give one to a crystal that really has none."], "caution": "Some of these results are doubtful; see the notes after them.", "values": {"electron_mass_mₑ": 1.3, "electron_masses_by_direction_mₑ": {"along b": 0.42, "at 2° from c": "over 50", "at 2° from the normal to the bc plane": "over 50"}, "electron_density_of_states_mass_mₑ": 5.1, "effective_density_of_conduction_states_at_300_K_per_cm3": 2.8e+20, "distance_to_the_next_conduction_band_of_its_spin_eV": 0.01, "hole_mass_mₑ": 24, "hole_masses_by_direction_mₑ": {"along b": 10, "at 7° from c": "over 50", "at 7° from the normal to the bc plane": "over 50"}, "hole_density_of_states_mass_mₑ": 9.5, "effective_density_of_valence_states_at_300_K_per_cm3": 7.3e+20, "distance_to_the_next_valence_band_of_its_spin_eV": 0.0}, "structure": {"cell": {"a": 7.398, "b": 6.215, "c": 9.906, "beta": 102.83}, "sites": [["Mg", "2e", 0.2531, 0.25, 0.8244], ["Mn", "2a", 0, 0, 0], ["Mn", "2e", 0.2955, 0.25, 0.2627], ["Mn", "2e", 0.7694, 0.25, 0.3874], ["P", "2e", 0.2331, 0.25, 0.5249], ["P", "2e", 0.6568, 0.25, 0.0717], ["P", "2e", 0.785, 0.25, 0.7189], ["O", "2e", 0.0689, 0.25, 0.4005], ["O", "2e", 0.1174, 0.25, 0.0929], ["O", "2e", 0.4053, 0.25, 0.4613], ["O", "2e", 0.4976, 0.25, -0.0493], ["O", "2e", 0.5932, 0.25, 0.2115], ["O", "2e", 0.8404, 0.25, 0.5799], ["O", "2e", 0.9695, 0.25, 0.8311], ["O", "4f", 0.2161, 0.5494, 0.9222], ["O", "4f", 0.2367, 0.0611, 0.6297], ["O", "4f", 0.3255, 0.5518, 0.2586]], "relaxed_in": "r²SCAN+U (U = 1.7 eV on Mn)", "starting_structure": "a calculated one from the Materials Project"}, "ground_state": {"method": "r²SCAN+U", "program": "dft", "energy_above_hull_meV_per_atom": 20, "magnetic_order": "antiferromagnetic"}, "notes_on_the_results": {"notes": ["Electrons: 0.42 mₑ along b, 310 at 2° from c and 6700 at 2° from the normal to the bc plane, with a harmonic mean of 1.27. Their density-of-states mass, with all bands and valleys, is 5.05 mₑ. At the edge's own wavevector, the next band of its spin lies 0.02 eV higher. Among the states within 0.1 eV of the edge, that vertical distance falls to about 0.01 eV.", "Holes: 10.1 mₑ along b, 52 at 7° from c and 200 at 7° from the normal to the bc plane, with a harmonic mean of 24.4. Their density-of-states mass, with all bands and valleys, is 9.49 mₑ. At the edge's own wavevector, the next band of its spin lies 0.19 eV lower. Among the states within 0.1 eV of the edge, that vertical distance falls to zero.", "The gap of these bands, 1.38 eV, is well under HSE06's, 2.93, but HSE06 can overstate the gaps of such compounds, so either may be the nearer.", "The magnetic cell is twice as large as the crystal's primitive cell. That folds the bands, so the next band can be the same one, brought from another wavevector.", "The remaining notes are on the crystal's structure and ground state.", "The crystal's relaxation moved far from the starting structure."], "on_the_method": {"known_error": "We have no test on magnets or on bands as narrow as its holes', whose masses depend strongly on the functional and the U, and whose real carriers often hop as small polarons."}}, "run_times": {"this_property": ["r²SCAN+U single point with band energies, 9 runs (80 atoms, 48 k-points, spin-polarised): from 48 s (bands at 1 k-point) to 12 min (bands at 160 k-points) on 16 vCPUs (AMD EPYC), summing to 47 min.", "BoltzTraP2, band interpolation and Boltzmann transport (80 atoms, 24 bands, 412 irreducible k-points): 6 s on 4 vCPUs (AMD EPYC).", "Together these used 12 vCPU-hours."]}}